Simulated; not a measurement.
{"formula": "ScPt2Si3", "space_group": "C2/m", "property": "Bader charges", "method": {"name": "r²SCAN, with Bader's analysis of the density", "program": "our DFT code", "known_error": "In our tests on over 100 crystals, our DFT code's and VASP's mean charges of an element differed by 0.01 e in the median, and by about 0.3 e at most, in perchlorates, where our DFT code's match a calculation with all the electrons."}, "notes": ["Sites are numbered by element in the order of the structure's list, and are given only where an element's atoms differ by 0.05 e or more.", "A Bader charge is not an oxidation state: in a salt it's usually smaller, and in an alloy it also counts how the atoms share the space.", "Our own script averages the atoms' charges, and gives any maximum of the density on a bond between two like atoms of a non-metal or metalloid to those atoms.", "Electrons between the atoms, as in an electride, count as an atom's unless the density has a maximum there.", "The values leave out spin–orbit coupling."], "structure": {"cell": {"a": 5.67, "b": 5.603, "c": 12.69, "beta": 102.82}, "sites": [["Sc", "4i", 0.1526, 0, 0.7956], ["Pt", "4g", 0, 0.2505, 0], ["Pt", "4i", 0.4153, 0, 0.304], ["Si", "4i", 0.3076, 0, 0.117], ["Si", "8j", 0.1719, 0.2167, 0.4074]], "relaxed_in": "r²SCAN", "starting_structure": "a calculated one from the Alexandria database"}, "values": {"mean_charges_e": {"Sc": 1.67, "Pt": -1.93, "Si": 0.73}, "charges_of_unlike_sites_e": {"Pt1": -1.28, "Pt2": -2.58, "Si1": 0.98, "Si2": 0.6}, "mean_basin_volumes_Å3": {"Sc": 11.3, "Pt": 23.8, "Si": 13.1}}, "ground_state": {"method": "r²SCAN", "program": "our DFT code", "energy_above_hull_meV_per_atom": 39, "magnetic_order": "none"}, "run_times": {"this_property": ["Our DFT code, r²SCAN single point with Bader charges (12 atoms, 486 k-points): 16 s on 16 vCPUs (AMD EPYC)."]}}